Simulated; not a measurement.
{"formula": "Sr2PtTiO6", "space_group": "I4/m", "property": "effective masses", "method": {"name": "r²SCAN without spin–orbit coupling or phonons, as the bare bands' conductivity masses, averaged over each edge's carriers at 300 K", "program": "The DFT code and BoltzTraP2 26.3.1", "known_error": "We have no test on the edges of a gap that may lie between d levels, whose masses depend strongly on the functional."}, "notes": ["A carrier's mass is the harmonic mean over directions.", "The distance to the next band is the least at one k-point, among the states within 0.1 eV of the edge.", "Spin–orbit coupling on its heavy atoms can change the masses markedly.", "Coordinates of k are in the reciprocal axes of the conventional cell.", "The remaining notes are on the crystal's structure and ground state.", "In our tests on compounds of Rh, Ir, Pd, Pt or Au with oxygen or a halogen, the gap in r²SCAN was typically 30 to 50% narrower than HSE06's, which may itself be too wide.", "With spin–orbit coupling a gap in r²SCAN is usually too narrow, so it needn't be nearer the real one than the gap without."], "caution": "Some of these results are doubtful; see the notes after them.", "values": {"electron_mass_mₑ": 0.42, "electron_masses_by_direction_mₑ": {"in the ab plane": 0.28, "along c": 17}, "electron_density_of_states_mass_mₑ": 1.8, "effective_density_of_conduction_states_at_300_K_per_cm3": 6.3e+19, "conduction_bottom_at": "Γ", "distance_to_the_next_conduction_band_eV": 0.14, "hole_mass_mₑ": 2.0, "hole_masses_by_direction_mₑ": {"in the ab plane": 2.7, "along c": 1.3}, "hole_density_of_states_mass_mₑ": 8.1, "effective_density_of_valence_states_at_300_K_per_cm3": 5.8e+20, "valence_top_at": "zone-boundary point k = (0, 0, 1)", "distance_to_the_next_valence_band_eV": 0.0}, "structure": {"cell": {"a": 5.528, "c": 7.913}, "sites": [["Sr", "4d", 0, 0.5, 0.25], ["Pt", "2a", 0, 0, 0], ["Ti", "2b", 0, 0, 0.5], ["O", "4e", 0, 0, 0.2531], ["O", "8h", 0.2193, 0.2879, 0]], "relaxed_in": "r²SCAN", "starting_structure": "a calculated one, made by putting other elements into a structure from the Materials Project or the Crystallography Open Database and relaxing it with the learned potential PET-OMat"}, "ground_state": {"method": "r²SCAN", "program": "dft", "energy_above_hull_meV_per_atom": 0, "magnetic_order": "none"}, "notes_on_the_results": {"notes": ["The conduction band comes within 0.02 eV of its bottom at the zone-boundary point k = (0, 0, 1) too.", "Two bands meet at the valence top.", "The gap of these bands, 1.36 eV, is well under HSE06's with spin–orbit coupling, 2.48, so a light band's mass is probably too light."]}, "run_times": {"this_property": ["r²SCAN single point with band energies, 2 runs (10 atoms, 4×4×4 k-mesh): 10 s (bands at 67 k-points) and 11 s (bands at 160 k-points) on 4 vCPUs (AMD EPYC).", "r²SCAN single point with band energies, 4 runs (10 atoms, 4×4×4 k-mesh): from 7 s to 10 s (both of those: bands at 320 k-points) on 16 vCPUs (AMD EPYC), summing to 36 s.", "BoltzTraP2, band interpolation and Boltzmann transport (10 atoms, 4 bands, 735 irreducible k-points): 43 s on 4 vCPUs (AMD EPYC).", "Together these used 14 vCPU-minutes."]}}